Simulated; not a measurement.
{"formula": "Mo", "space_group": "Im-3m", "property": "electron–phonon coupling and superconductivity", "method": {"name": "Harmonic phonons and their coupling to the electrons by linear response in r²SCAN, without spin–orbit coupling, and then the isotropic Eliashberg equations, with an assumed μ* of 0.13, the conventional value (arXiv:cond-mat/9604124), which we take at the phonons' root mean square energy", "program": "dft", "known_error": "In our tests on 39 superconductors it gave 0.3 to 5.5 times the measured transition temperature, and typically 1.3 times, on 20 its λ was typically 1.5 times the value inferred from experiment, and a few metals that hardly superconduct, or don't, got transitions of up to 12 K."}, "notes": ["The mesh of phonons stands for a supercell 14 Å wide. The electrons' smearing of 0.4 eV, with which the phonons were calculated, can hide a weak charge-density wave.", "Our own script gets the gap at 0 K, which is Δ and not 2Δ, from the isotropic transition by Mitrović's fit, the coherence length from that gap, and the penetration depth from λ and the plasma energy, as means over directions for a crystal without defects."], "caution": "Some of these results are doubtful; see the notes after them.", "structure": {"cell": {"a": 3.151}, "sites": [["Mo", "2a", 0, 0, 0]], "relaxed_in": "r²SCAN", "starting_structure": "a measured one from the Crystallography Open Database"}, "values": {"electron_phonon_coupling_lambda": 0.43, "most_strongly_coupled_share_of_the_zone_that_gives_half_of_lambda_percent": 27, "superconducting_temperature_K": 0.69, "superconducting_temperature_at_other_mu_star_K": {"0.10": 1.5, "0.16": 0.26}, "superconducting_temperature_anisotropic_K": 0.99, "superconducting_temperature_by_mcmillans_formula_K": 0.76, "superconducting_temperature_by_allen_and_dynes_formula_K": 0.78, "superconducting_gap_meV": 0.1, "london_penetration_depth_nm": 27, "coherence_length_nm": 1300, "sommerfeld_coefficient_with_phonon_enhancement_mJ_per_K2_per_mol_of_formula_units": 1.8, "states_of_both_spins_at_fermi_level_per_eV_per_atom": 0.54, "plasma_energy_eV": 8.7, "root_mean_square_fermi_speed_1e6_m_per_s": 0.91, "coupling_weighted_logarithmic_mean_phonon_energy_meV": 23, "coupling_weighted_root_mean_square_phonon_energy_meV": 24, "lambda_times_mean_square_phonon_energy_meV2": 240, "phonon_energy_below_which_half_of_lambda_lies_meV": 23, "highest_phonon_energy_meV": 33}, "measured": ["The measured resistivity is 5.31 μΩ cm, at 295 K, by a four-point probe, on an epitaxial film 400 nm thick (Jog et al., Nanomaterials, 2023).", "The measured electron–phonon coupling is 0.41, by McMillan's formula (quoted by Shang et al., arXiv:1901.08633, 2019).", "The measured superconducting critical temperature is 0.92 K (quoted by Shang and Liu, arXiv:2601.13292, 2026).", "A measured resistivity includes scattering by defects, and in a magnet by spins.", "The coupling isn't measured directly. It is fitted to a tunnelling spectrum, or worked out from the critical temperature with an assumed Coulomb repulsion.", "Measured: Sommerfeld coefficient 1.83 mJ/(K²·mol of atoms).", "Measured: Sommerfeld coefficient 1.84 mJ/(K²·mol of atoms).", "Measured: Sommerfeld coefficient 1.83 mJ/(K²·mol of atoms) (natural isotopic composition).", "Measured: electron–phonon coupling constant 0.41 (by McMillan's formula, inverted McMillan formula from Tc and the Debye temperature).", "Measured: electron–phonon coupling constant 0.41 (bcc, by McMillan's formula, Coulomb pseudopotential taken as 0.13).", "Measured: plasma energy 5.78 eV (from infrared Drude fit, optical).", "Measured: plasma energy 7.46 eV (by Drude fit to optical constants).", "Measured: superconducting temperature 0.92 K (bcc, bulk).", "Measured: superconducting temperature 0.9 K (crystalline)."], "ground_state": {"method": "r²SCAN", "program": "dft", "energy_above_hull_meV_per_atom": 0, "magnetic_order": "none"}, "notes_on_the_results": {"notes": ["The anisotropic transition temperature is from equations that let the gap vary over the Fermi surface, and follow the density of states away from the Fermi level. At a quarter of that temperature, the middle 90% of the states at the Fermi level have gaps of 0.060 to 0.182 meV, a spread of 90% of their mean. With a transition under 1 K, that spread is unsure, and isn't among the values.", "With an eighth of the points on the mesh for the Fermi surface, λ comes out within 1%, and the transition within 0.1 K. The full mesh's density of states is within 3% of the converged one. The phonons' own mesh wasn't refined. The phonons were calculated directly at none of the wavevectors that would double the primitive cell, so an instability there could be missed."]}, "run_times": {"this_property": ["r²SCAN single point (1 atom, 9×9×9 k-mesh): 1 s on 4 vCPUs (Intel Xeon Platinum 8175M).", "r²SCAN relaxation, 2 runs (1 atom, 4 steps): 2 s (18×18×18 k-mesh) and 28 s (24×24×24 k-mesh) on 4 vCPUs.", "r²SCAN DFPT electron–phonon coupling with its ground state, Boltzmann resistivity and Eliashberg equations (1 atom, 15×15×15 k-mesh, 5×5×5 q-mesh, 44×44×44 fine k- and q-mesh): 5.8 min on 16 vCPUs (Intel Xeon).", "Together these used 94 vCPU-minutes."]}}